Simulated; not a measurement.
{"property": "hyperfine couplings of a paramagnetic defect, as ESR and ENDOR would see them", "host": "diamond", "formula": "C", "defect": "Zn on a site of C", "symbol": "Zn_C", "charge": 1, "spin_S": "3/2", "method": "Every coupling is calculated by DFT, and not measured, in the plane-wave PAW program VASP 6.6.1 (a patched build), with the tensors as in Szász, Hornos, Marsman and Gali (Phys. Rev. B 88, 075202). Each is under its method's name: the screened hybrid HSE06; DD-PBE0, an unscreened hybrid with a share of 1/ε∞ = 0.173 of exact exchange (with ε∞ from r²SCAN in our DFT code); the meta-GGA r²SCAN; or the GGA PBEsol. With less exact exchange a trapped carrier tends to spread further. The cell has 216 sites, on r²SCAN's lattice from our DFT code, with the Γ point alone, a cutoff of 400 eV and the PAW files C and Zn_GW. The starting structure and the spin came from an earlier search over sites, shapes and spins, in r²SCAN and HSE06 in our DFT code. HSE06 relaxed it at that spin, aiming at forces under 0.05 eV/Å. Each method was then made self-consistent at that one structure and spin, from HSE06's orbitals. The contact term includes VASP's perturbative term for the core's polarisation at C, which VASP finds with a GGA's potential in every method. It leaves out the frozen core's polarisation at Zn. The calculation is scalar-relativistic, with no spin–orbit coupling, and so has no g shift and no orbital term. It has no vibrations either. Nuclear spins, moments and abundances are from EasySpin's table, after Stone (IAEA INDC(NDS)-0658 and 0650). For Zn the quadrupole moment is from Stone's later table (INDC(NDS)-0833).", "lab_check": "For nuclei other than transition-metal guests' own, the method passed its check against 73 measured couplings of 45 centres: HSE06's median error in a coupling's size was 7%, with 65 within 30%. DD-PBE0's was 7%, r²SCAN's 10% and PBEsol's 19%. HSE06's median error in 16 measured quadrupole couplings' sizes was 8%, and 58 of 71 centres had the point group of their source's model. Signs weren't checked, and many of the measured values were read from abstracts or from others' tables. Another 8 measured centres have no finished calculation.", "known_error": "In tests in HSE06 on a few centres, the largest coupling of the atom with the most spin changed by up to 7% in a cell twice as large (5 centres, in SiC, AlN, Si₃N₄ and HfO₂), by up to 3% with a higher cutoff and finer grids (9 centres), and by under 1% when relaxed further (10). In the first two of those tests, weaker couplings changed by up to 11% and 6%. All of those were at the Γ point. For five more centres in smaller cells of InGaZnO₄, In₂O₃ and ZnO, three of them at a mean-value point, the higher cutoff and finer grids changed none by over 4%. In narrower gaps the spin reaches further, and the errors are larger: for Se⁺ in Si, in PBEsol, 512 sites on a mesh changed the nearest Si's coupling by about 20%, and a weaker one by over a factor of two. Each PAW file was tested on a few small radicals or free ions, against all-electron X2C in PySCF in the same functional, with the coupling's operator by our own code. Each isotope below has VASP's error in a for the worst test with s-like spin, and for the worst with pure p or d spin, whose a comes from polarisation alone, where there was such a test. Those errors are percentages of the all-electron HSE06 value, and a positive one lies on the side away from zero. With p or d spin, much of r²SCAN's and PBEsol's difference from HSE06 in a is this error in the core's treatment, so b and the atoms' spins compare the functionals more fairly. The field gradients weren't tested in that way. Quadrupole couplings of B, Zn, Ga, Ge and In may be somewhat off. Searching 47 defects again, with three times the random moves, found a state that was over 0.1 eV lower at 5 of their 154 stable charges (3%), all in oxides.", "definitions": "Couplings are for H = S·A·I, with the state's whole spin S, and include the sign of the isotope's magnetic moment. The isotropic part a is the contact term. The axial part b is half of the dipolar principal value of largest size, so an axial tensor has a + 2b along its axis and a − b across it. At g = 2, 28.0 MHz splits a line by 1 mT. Vzz is the electric field gradient's principal value of largest size, and η is |Vxx − Vyy|/|Vzz|. In the methods other than HSE06, b and Vzz are from the principal values whose axes lie nearest to HSE06's. An atom's spin is the net spin, in electrons, of all the space that is nearer to it than to any other atom, so a vacancy's is shared among its neighbours. The parts by angular momentum are those within its PAW sphere, which misses much of a diffuse orbital and can take in some of a neighbour's. Places are in Å from the defect's middle. They and the axes are in the Cartesian frame of the primitive cell below. A small v is a vacancy.", "notes": ["Another state, with Sz = 1/2, was relaxed too, and in HSE06 lies 0.22 eV above this one. That one has opposed spins, and so is a mixture of spin states, whose own energies usually lie further apart."], "structure_in_HSE06": {"in_words": "One Zn lies on a 4-fold site of C, with 4 C at 1.82 Å.", "atoms_as_element_x_y_z_spin": ["Zn 0.00 0.00 0.00 0.34", "C 1.05 -1.05 -1.05 0.39", "C 1.05 1.05 1.05 0.39", "C -1.05 1.05 -1.05 0.39", "C -1.05 -1.05 1.05 0.39"]}, "spin_on_all_atoms_by_element": {"HSE06": {"C": 2.66, "Zn": 0.34}, "DD-PBE0": {"C": 2.66, "Zn": 0.34}, "r²SCAN": {"C": 2.67, "Zn": 0.32}, "PBEsol": {"C": 2.67, "Zn": 0.33}}, "isotopes": {"⁶⁷Zn": {"I": "5/2", "γ/2π_MHz/T": 2.669, "Q_barn": 0.122, "natural_abundance_percent": 4.1, "tests_on_radicals": {"with s-like spin": {"all_electron_a_in_HSE06_MHz": 577, "VASP's_error_percent": {"HSE06": -2, "r²SCAN": -1, "PBEsol": 0}}, "VASP's_error_in_b_in_HSE06_percent": 3}}, "¹³C": {"I": "1/2", "γ/2π_MHz/T": 10.708, "natural_abundance_percent": 1.07, "tests_on_radicals": {"with s-like spin": {"all_electron_a_in_HSE06_MHz": 288, "VASP's_error_percent": {"HSE06": 1, "r²SCAN": 9, "PBEsol": 5}}, "with pure p spin": {"all_electron_a_in_HSE06_MHz": 83.2, "VASP's_error_percent": {"HSE06": 5, "r²SCAN": 40, "PBEsol": 19}}, "VASP's_error_in_b_in_HSE06_percent": 3}}}, "about_the_shells": "No symmetry was imposed on the runs. The approximate point group has those of the crystal's operations that keep the nearby atoms within 0.07 Å (0.2 Å in a flexible network, if its bonds match), and the main spins and their couplings within 15%, in HSE06 or on a mesh if one was run. Spins and tensors are averaged over it, since the supercell and its k-point often have less symmetry than the defect. Where they split like nuclei by more than that, the group found is too low. A shell is the nuclei of one element that lie about as far from the defect's middle and whose principal values match within about 5% of the largest, by symmetry or by chance. Its values are their mean, and its place, neighbours and axis are those of one of them. Only the defect's own atoms, those with the most spin and the most strongly coupled are given, and none that lies nearly as close to the defect's image in the next cell. The values are for one frozen structure, whose spin can be gathered on fewer atoms than ESR finds. A real centre that hops or tunnels between like distortions shows their average, and one on another of the host's sites may differ.", "approximate_point_group": "Td", "shells": [{"nucleus": "⁶⁷Zn", "count": 1, "role": "the defect's own", "place_Å": "0.00 0.00 0.00", "from_the_nearest_atom_with_the_most_spin_Å": 1.82, "neighbours": "4 C at 1.82 Å", "spin_on_each_atom": {"HSE06": 0.337, "DD-PBE0": 0.338, "r²SCAN": 0.324, "PBEsol": 0.33}, "spin_in_its_sphere_in_HSE06": {"s": -0.024, "p": 0.376, "d": 0.131}, "isotropic_a_MHz": {"HSE06": -51.5, "DD-PBE0": -44.5, "r²SCAN": -44.8}, "axial_b_MHz": {"HSE06": 0.0, "DD-PBE0": 0.0, "r²SCAN": 0.0, "PBEsol": 0.0}, "principal_values_in_HSE06_MHz": [-51.5, -51.5, -51.5], "quadrupole_coupling_eQVzz/h_MHz": {"HSE06": 0.0, "DD-PBE0": 0.0, "r²SCAN": 0.0, "PBEsol": 0.0}}, {"nucleus": "¹³C", "count": 4, "role": "the one with the most spin in HSE06", "place_Å": "-1.05 1.05 -1.05", "neighbours": "3 C at 1.50 Å and 1 Zn at 1.82 Å", "spin_on_each_atom": {"HSE06": 0.393, "DD-PBE0": 0.377, "r²SCAN": 0.364, "PBEsol": 0.32}, "spin_in_its_sphere_in_HSE06": {"s": 0.016, "p": 0.263}, "isotropic_a_MHz": {"HSE06": 17.8, "DD-PBE0": 15.3, "r²SCAN": 22.5, "PBEsol": 9.03}, "core's_part_of_a_in_HSE06_MHz": -19.3, "axial_b_MHz": {"HSE06": 15.9, "DD-PBE0": 15.3, "r²SCAN": 15.1, "PBEsol": 12.7}, "principal_values_in_HSE06_MHz": [49.6, 1.93, 1.93], "axis_of_b_in_HSE06": "0.58 -0.58 0.58"}, {"nucleus": "¹³C", "count": 12, "place_Å": "-2.70 -0.90 2.70", "from_the_nearest_atom_with_the_most_spin_Å": 2.33, "neighbours": "4 C at 1.53 to 1.54 Å", "spin_on_each_atom": {"HSE06": 0.04, "DD-PBE0": 0.04, "r²SCAN": 0.041, "PBEsol": 0.039}, "spin_in_its_sphere_in_HSE06": {"s": 0.004, "p": 0.028}, "isotropic_a_MHz": {"HSE06": 8.02, "DD-PBE0": 7.63, "r²SCAN": 8.75, "PBEsol": 6.47}, "core's_part_of_a_in_HSE06_MHz": -1.87, "axial_b_MHz": {"HSE06": 1.92, "DD-PBE0": 1.91, "r²SCAN": 1.95, "PBEsol": 1.78}, "principal_values_in_HSE06_MHz": [11.9, 6.15, 6.05], "axis_of_b_in_HSE06": "0.63 0.46 -0.63"}, {"nucleus": "¹³C", "count": 12, "place_Å": "-1.81 0.01 -1.81", "from_the_nearest_atom_with_the_most_spin_Å": 1.5, "neighbours": "4 C at 1.50 to 1.55 Å", "spin_on_each_atom": {"HSE06": 0.015, "DD-PBE0": 0.017, "r²SCAN": 0.015, "PBEsol": 0.023}, "spin_in_its_sphere_in_HSE06": {"s": -0.002, "p": 0.005}, "isotropic_a_MHz": {"HSE06": -4.19, "DD-PBE0": -3.76, "r²SCAN": -3.47, "PBEsol": -2.6}, "core's_part_of_a_in_HSE06_MHz": -0.53, "axial_b_MHz": {"HSE06": 1.07, "DD-PBE0": 1.08, "r²SCAN": 1.09, "PBEsol": 1.04}, "principal_values_in_HSE06_MHz": [-5.7, -4.82, -2.05], "axis_of_b_in_HSE06": "0.71 0.03 0.71"}, {"nucleus": "¹³C", "count": 12, "place_Å": "3.57 -3.57 0.00", "from_the_nearest_atom_with_the_most_spin_Å": 3.72, "neighbours": "4 C at 1.53 to 1.54 Å", "spin_on_each_atom": {"HSE06": 0.009, "DD-PBE0": 0.01, "r²SCAN": 0.01, "PBEsol": 0.011}, "spin_in_its_sphere_in_HSE06": {"s": 0.001, "p": 0.006}, "isotropic_a_MHz": {"HSE06": 1.49, "DD-PBE0": 1.44, "r²SCAN": 1.67, "PBEsol": 1.24}, "core's_part_of_a_in_HSE06_MHz": -0.43, "axial_b_MHz": {"HSE06": 0.56, "DD-PBE0": 0.57, "r²SCAN": 0.62, "PBEsol": 0.59}, "principal_values_in_HSE06_MHz": [2.62, 0.99, 0.87], "axis_of_b_in_HSE06": "0.69 -0.69 0.25"}, {"nucleus": "¹³C", "count": 12, "place_Å": "-0.89 0.89 2.68", "from_the_nearest_atom_with_the_most_spin_Å": 2.54, "neighbours": "4 C at 1.54 to 1.55 Å", "spin_on_each_atom": {"HSE06": 0.011, "DD-PBE0": 0.011, "r²SCAN": 0.011, "PBEsol": 0.011}, "spin_in_its_sphere_in_HSE06": {"s": 0.001, "p": 0.008}, "isotropic_a_MHz": {"HSE06": 1.8, "DD-PBE0": 1.69, "r²SCAN": 2.09, "PBEsol": 1.3}, "core's_part_of_a_in_HSE06_MHz": -0.54, "axial_b_MHz": {"HSE06": -0.36, "DD-PBE0": -0.35, "r²SCAN": -0.34, "PBEsol": -0.32}, "principal_values_in_HSE06_MHz": [2.27, 2.05, 1.08], "axis_of_b_in_HSE06": "0.66 -0.66 0.37"}], "zero_field_splitting": {"about": "It's for H = D(Sz² − S(S+1)/3) + E(Sx² − Sy²), and has only the electrons' magnetic dipole interaction, in one spin-polarised determinant. That leaves out spin–orbit coupling, which matters beside heavier atoms, or where two spins share one atom or a diatomic. It isn't corrected for spin contamination, which can change it by tens of per cent. A D or an E under about 150 MHz can be wholly the supercell's, and where E is near D/3, D's sign means little. Unless symmetry makes it zero, a small E beside a large D is rough, and is given only as a bound. It missed its check against 8 measured centres in diamond, SiC and h-BN: HSE06's median error in D's size was 42%, with 6 too large, and PBEsol's was 23%.", "D_MHz": {"HSE06": 0, "DD-PBE0": 0, "r²SCAN": 0, "PBEsol": 0}, "size_of_E_MHz": {"HSE06": 0, "DD-PBE0": 0, "r²SCAN": 0, "PBEsol": 0}}, "agreement_between_methods": {"about": "Each is against HSE06. The overlap is 1 − Σ|s − s′|/Σ(|s| + |s′|) over all atoms, and is 1 where their spins are the same. The counts and the mean are over the shells above that have a principal value of 5 MHz or more in HSE06, and the mean is of the changes' sizes, in the principal value whose axis lies nearest to that of HSE06's largest.", "DD-PBE0": {"overlap_of_the_atoms'_spins": 0.98, "shells_with_the_same_sign_of_a": "4 of 4", "same_strongest_shell": false, "mean_change_in_the_largest_principal_value_percent": 8}, "r²SCAN": {"overlap_of_the_atoms'_spins": 0.96, "shells_with_the_same_sign_of_a": "4 of 4", "same_strongest_shell": false, "mean_change_in_the_largest_principal_value_percent": 10}, "PBEsol": {"overlap_of_the_atoms'_spins": 0.9, "shells_with_the_same_sign_of_a": "4 of 4", "same_strongest_shell": false, "mean_change_in_the_largest_principal_value_percent": 34}}, "host_crystal": {"space_group": "Fd-3m", "primitive_cell_Å": ["0.0000 1.7799 -1.7799", "-1.7799 -1.7799 0.0000", "0.0000 1.7799 1.7799"], "supercell_matrix": [[-3, 0, 3], [-3, 0, -3], [-3, -6, -3]], "nearest_image_Å": 10.7}, "run_times": ["a rough start in PBEsol or PBEsol+U, an HSE06 relaxation, and the couplings in HSE06 and then in the three other methods, in VASP (216 atoms): 4,217 s on 16 vCPUs (AMD EPYC).", "a rough start in PBEsol or PBEsol+U and an HSE06 relaxation of the other state, in VASP (216 atoms): 1,290 s on 16 vCPUs (Intel Xeon)."]}